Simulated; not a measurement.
{"formula": "Sr3Ca12Zn", "space_group": "P4/mmm", "property": "plasma frequency and Fermi velocity", "method": {"name": "r²SCAN", "program": "The DFT code and BoltzTraP2 26.3.1", "known_error": "In our tests on 28 metals, its plasma frequencies missed the measured ones by 13% in the median and were mostly too high, most of all in the magnets Fe and FeSn, at 1.7 and 2.6 times the measured."}, "notes": ["BoltzTraP2 interpolated the bands from 10152 irreducible k-points. The sums over the Fermi surface are at 300 K, without spin–orbit coupling. The plasma frequency is Drude's, unscreened. All electrons are taken to have one mean free path λ, which isn't calculated. Correlations that make electrons heavier are left out."], "structure": {"cell": {"a": 5.664, "c": 21.262}, "sites": [["Sr", "1a", 0, 0, 0], ["Sr", "2g", 0, 0, 0.2692], ["Ca", "1c", 0.5, 0.5, 0], ["Ca", "1d", 0.5, 0.5, 0.5], ["Ca", "2h", 0.5, 0.5, 0.2734], ["Ca", "4i", 0, 0.5, 0.1354], ["Ca", "4i", 0, 0.5, 0.4051], ["Zn", "1b", 0, 0, 0.5]], "relaxed_in": "r²SCAN", "starting_structure": "a calculated one from the Alexandria database"}, "values": {"plasma_frequency_eV": 2.8, "rms_fermi_velocity_1e5_m_per_s": 3.14, "resistivity_times_mean_free_path_1e-16_ohm_m2": 22.5, "lowest_plasma_frequency_eV": 2.53, "highest_plasma_frequency_eV": 2.93, "resistivity_times_mean_free_path_along_best_axis_1e-16_ohm_m2": 21.0, "resistivity_times_mean_free_path_along_worst_axis_1e-16_ohm_m2": 26.5}, "ground_state": {"method": "r²SCAN", "program": "dft", "energy_above_hull_meV_per_atom": 64, "magnetic_order": "none"}, "notes_on_the_results": {"notes": ["The plasma frequency is 2.93 eV in the ab plane and 2.53 along c, with a root mean square of 2.80. On their own k-mesh, these sums have 1.30 states per eV and atom at the Fermi level.", "The resistivity times λ is 21.0 × 10⁻¹⁶ Ω m² in the ab plane and 26.5 along c, with a harmonic mean of 22.5."]}, "run_times": {"this_property": ["r²SCAN single point with band energies, 32 runs (16 atoms, 64 k-points): from 21 s (bands at 44 k-points) to 2.6 min (bands at 781 k-points) on 16 vCPUs, summing to 36 min.", "BoltzTraP2, band interpolation and Boltzmann transport, 6 runs (16 atoms, 16 bands): from 2 s (24 irreducible k-points) to 19 s (1,445 irreducible k-points) on 4 vCPUs (Intel Xeon), summing to 35 s.", "BoltzTraP2, band interpolation and Boltzmann transport, 2 runs (16 atoms, 16 bands): 94 s (3,756 irreducible k-points) and 10 min (10,152 irreducible k-points) on 32 vCPUs (AMD EPYC).", "Together these used 16 vCPU-hours."]}}